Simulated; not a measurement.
{"series": "Loss of X from RhX as a radical, in the gas", "what_changes": "the ligand X", "about": "These values are gathered from the members' own records, and the series may have further members that aren't given here. A pair of members is compared in the methods that have both. The methods disagree on it if two put it in opposite orders, each by more than any stated margin, and it's otherwise too close to tell if one is within that margin. Signs are counted likewise. A percentage is null where the mean size is within the margin. Agreement between methods doesn't show that they're right.", "quantities": [{"quantity": "the reaction's enthalpy at 298 K, in kJ/mol", "methods_and_checks": ["Single points, in Gaussian bases, on PBE0-D3(BJ) structures, with shared vibrational and spin–orbit terms. CCSD(T) is in a triple-zeta basis, with MP2's correction to quadruple zeta. A member may never have been made. The check that follows covers only the members that are marked as within it. On 30 measured transition metals' bond enthalpies (nearly all to F, Cl or methyl, and none of them to Zr or Hf), ωB97M-V is off by a mean of 18 kJ/mol (4.8%), and passes the marks that were set beforehand."], "members": [{"member": "RhF (X = F)", "note": "RhF has a degenerate ground state, whose spin–orbit lowering (about 14 kJ/mol to first order) is treated only roughly, and may be missed in part or wholly. Every method shares that error. In ωB97M-V, Rh is a mixture of spins (⟨S²⟩ is 0.85, against 0.75 for a pure doublet), and its energy isn't corrected for that. Rh has a degenerate ground state, whose spin–orbit lowering (about 13 kJ/mol to first order) is treated only roughly, and may be missed in part or wholly. Every method shares that error. The methods disagree on the spin of Rh: the quartet is lower in PBE0-D3(BJ) and r²SCAN-D4 and ωB97M(2). Every value is for the doublet. The DFT code warned of Rh in CCSD(T) (excited root, other roots), so that method's value is less sure. Its own record has more doubts.", "ωB97M-V": 410.7, "PBE0-D3(BJ)": 405.8, "r²SCAN-D4": 431.1, "ωB97M(2)": 416.5, "CCSD(T)": 425.9}, {"member": "RhCl (X = Cl)", "note": "RhCl has a degenerate ground state, whose spin–orbit lowering (about 14 kJ/mol to first order) is treated only roughly, and may be missed in part or wholly. Every method shares that error. In ωB97M-V, Rh is a mixture of spins (⟨S²⟩ is 0.85, against 0.75 for a pure doublet), and its energy isn't corrected for that. Rh has a degenerate ground state, whose spin–orbit lowering (about 13 kJ/mol to first order) is treated only roughly, and may be missed in part or wholly. Every method shares that error. The methods disagree on the spin of Rh: the quartet is lower in PBE0-D3(BJ) and r²SCAN-D4 and ωB97M(2). Every value is for the doublet. The DFT code warned of Rh in CCSD(T) (excited root, other roots), so that method's value is less sure.", "ωB97M-V": 363.0, "PBE0-D3(BJ)": 374.1, "r²SCAN-D4": 388.7, "ωB97M(2)": 371.5, "CCSD(T)": 381.6}, {"member": "RhBr (X = Br)", "note": "ωB97M-V's reaction energy is 32 kJ/mol below CCSD(T)'s 356 (both electronic), so the main value is unsure. RhBr has a degenerate ground state, whose spin–orbit lowering (about 14 kJ/mol to first order) is treated only roughly, and may be missed in part or wholly. Every method shares that error. In ωB97M-V, Rh is a mixture of spins (⟨S²⟩ is 0.85, against 0.75 for a pure doublet), and its energy isn't corrected for that. Rh has a degenerate ground state, whose spin–orbit lowering (about 13 kJ/mol to first order) is treated only roughly, and may be missed in part or wholly. Every method shares that error. The methods disagree on the spin of Rh: the quartet is lower in PBE0-D3(BJ) and r²SCAN-D4 and ωB97M(2). Every value is for the doublet. The DFT code warned of Rh in CCSD(T) (excited root, other roots), so that method's value is less sure. Its own record has more doubts.", "ωB97M-V": 310.0, "PBE0-D3(BJ)": 331.2, "r²SCAN-D4": 345.4, "ωB97M(2)": 330.9, "CCSD(T)": 342.4}, {"member": "RhI (X = I)", "note": "ωB97M-V's reaction energy is 37 kJ/mol below CCSD(T)'s 327 (both electronic), so the main value is unsure. RhI has a degenerate ground state, whose spin–orbit lowering (about 14 kJ/mol to first order) is treated only roughly, and may be missed in part or wholly. Every method shares that error. In ωB97M-V, Rh is a mixture of spins (⟨S²⟩ is 0.85, against 0.75 for a pure doublet), and its energy isn't corrected for that. Rh has a degenerate ground state, whose spin–orbit lowering (about 13 kJ/mol to first order) is treated only roughly, and may be missed in part or wholly. Every method shares that error. The methods disagree on the spin of Rh: the quartet is lower in PBE0-D3(BJ) and r²SCAN-D4 and ωB97M(2). Every value is for the doublet. The DFT code warned of Rh in CCSD(T) (excited root, other roots), so that method's value is less sure. Its own record has more doubts.", "ωB97M-V": 260.2, "PBE0-D3(BJ)": 285.6, "r²SCAN-D4": 297.1, "ωB97M(2)": 285.4, "CCSD(T)": 296.8}], "agreement": {"margin": 4.0, "all methods": {"on_each_member's_sign": {"agree": 4, "disagree": 0}, "on_each_pair's_order": {"agree": 6, "disagree": 0}}, "PBE0-D3(BJ) against ωB97M-V": {"on_each_member's_sign": {"agree": 4, "disagree": 0}, "on_each_pair's_order": {"agree": 6, "disagree": 0}, "mean_difference": 13.2, "mean_absolute_difference_as_percent_of_the_mean_size": 4.7, "mean_absolute_difference_in_changes_between_members_as_percent_of_their_mean_size": 20.0}, "r²SCAN-D4 against ωB97M-V": {"on_each_member's_sign": {"agree": 4, "disagree": 0}, "on_each_pair's_order": {"agree": 6, "disagree": 0}, "mean_difference": 29.6, "mean_absolute_difference_as_percent_of_the_mean_size": 8.8, "mean_absolute_difference_in_changes_between_members_as_percent_of_their_mean_size": 11.7}, "ωB97M(2) against ωB97M-V": {"on_each_member's_sign": {"agree": 4, "disagree": 0}, "on_each_pair's_order": {"agree": 6, "disagree": 0}, "mean_difference": 15.1, "mean_absolute_difference_as_percent_of_the_mean_size": 4.5, "mean_absolute_difference_in_changes_between_members_as_percent_of_their_mean_size": 14.0}, "CCSD(T) against ωB97M-V": {"on_each_member's_sign": {"agree": 4, "disagree": 0}, "on_each_pair's_order": {"agree": 6, "disagree": 0}, "mean_difference": 25.7, "mean_absolute_difference_as_percent_of_the_mean_size": 7.6, "mean_absolute_difference_in_changes_between_members_as_percent_of_their_mean_size": 15.5}}}, {"quantity": "the length of the bond that breaks, in Å", "methods_and_checks": ["Relaxed in PBE0-D3(BJ), in the DFT code. On 33 measured gas-phase bond lengths, PBE0-D3(BJ) is off by a mean of 0.009 Å (0.5%), and passes the marks that were set beforehand."], "members": [{"member": "RhF (X = F)", "PBE0-D3(BJ)": 1.936}, {"member": "RhCl (X = Cl)", "PBE0-D3(BJ)": 2.256}, {"member": "RhBr (X = Br)", "PBE0-D3(BJ)": 2.385}, {"member": "RhI (X = I)", "PBE0-D3(BJ)": 2.549}]}]}